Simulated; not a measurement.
{"property": "local vibrational modes of a defect", "host": "germanium", "formula": "Ge", "defect": "In on a site of Ge paired with an interstitial H", "symbol": "In_Ge–H_i", "charge": "0", "space_group_of_the_host": "Fd-3m", "series": ["Local modes of an interstitial H paired with another defect, in germanium", "Local modes of In_Ge–H_i in germanium, by charge", "Local modes of In_Ge–H_i(0) across hosts"], "method": "Every value is calculated by DFT, and not measured, in the plane-wave PAW program VASP 6.6.1, and is in the meta-GGA r²SCAN unless it's under another method's name. The cell has 64 sites, on the measured lattice (at 298 K, doi:10.1107/S0021889875010965), with a shifted 2×2×2 k-mesh, a cutoff of 500 eV and the PAW files Ge_d, H_GW and In_d. Each run began with a rough one in PBEsol. The form and spin that it starts from were the lowest at this charge in HSE06, in a search of many sites, shapes and spins in our DFT code, on an earlier build, in which this charge is stable for some Fermi levels. That leaves out states whose carrier spreads into the host's bands. Such a search misses a lower form in about 4% of cases. r²SCAN relaxed that start, and moved the light atom (H#1) by ±0.02 Å along three axes. The other force constants began as the perfect supercell's in r²SCAN, with guessed springs for new bonds. Those that a local mode needs were then calculated, by further moves along it, until at least 95% of it lay along calculated moves. That analysis is by our own code. To compare methods, r²SCAN, the screened hybrid HSE06 and the GGAs PBEsol and RPBE were each set to relax the defect in a cell of 64 sites with one k-point, and to move it there along the highest of those modes, up to three (only the highest of a degenerate set), allowing for a small change in their shape. All keep that one lattice. Each method's own would change its values. A stretch's anharmonic levels solve Schrödinger's equation on r²SCAN's curve along that mode alone. That leaves out its coupling to bends, rotation and the neighbours' own motion, which matters most for H between two atoms or in a strong hydrogen bond. There is no dispersion term, spin–orbit coupling, temperature or zero-point expansion of the lattice.", "lab_check": "For modes of H, r²SCAN passed a check against 43 measured lines, mostly stretches, in Si, Ge, III–V and II–VI compounds and oxides. Taking the anharmonic fundamental where one is given, it was 3.3% off on average and 12% at worst, and its changes between defects in one host were 15% off, with the right sign in all 61 that were over 3%. Ten of those stretches have only a harmonic value, which was 5% too high on average. With the same anharmonic shifts, HSE06 was about 4% off (mostly too high), PBEsol 6% (mostly too low) and RPBE 3%. Over both H and heavier atoms, 45 isotope shifts were 4.6% off. Most of the measured lines were read in abstracts, reviews and tables, and no mode in a gap of the host's bands was among them.", "known_error": "No larger cell was tried in this host. In silicon, a cell of this size with this k-mesh mostly gave wavenumbers up to 3% lower than one of 216 sites, and another structure for H beside Pt or Ag. Harder PAW files at 950 eV changed 115 defects' modes by 0.5% on average and 7% at most. Moving every atom changed three defects' by at most 0.2%. A mode near a band's edge can count as local in one cell and not in another, and one can be missed if it's weakly localised, above all in a gap, or if it lies mostly on a displaced neighbour. Under 1,000 cm⁻¹ HSE06's values, which come from its forces, are now and then rough. ", "definitions": "A local mode here lies outside the perfect crystal's phonon bands (over 1% above their top, or in a gap and 2.5% clear of them), and has at least 30% of its kinetic energy on the light atoms and their neighbours. The defect's other atoms may have modes of their own, which are given apart, and only where they were calculated and lie over 2% above the bands. The point group is that of the atoms within about 3 Å of the defect, to 0.05 Å. Modes that it makes degenerate are given as one, at their mean, since the cell's shape and its k-points can split them, and can lower the point group too. Wavenumbers are harmonic unless they're called anharmonic, and are for each element's commonest isotope. Whether a mode shows in infrared absorption or Raman scattering isn't calculated. A light atom's force constants and own wavenumbers are with every other atom held, along its three principal axes, and aren't lines of a spectrum. Its quartiles are those of the wavenumbers among which its kinetic energy along that axis is shared once all atoms move. Inside the host's bands these are rough, since they rest mostly on the perfect crystal's force constants, and are no sharp lines. A small v is a vacancy.", "notes": ["A light atom's bond is 0.9% off that of the search, whose cell had 216 sites, so this cell may be too small for it."], "structure_in_r²SCAN": {"shape": "One In lies 0.45 Å from a 4-fold site of Ge, with 1 H at 1.88 Å and 3 Ge at 2.51 to 2.54 Å. One H lies between the sites, with 1 Ge at 1.56 Å and 1 In at 1.88 Å. Those two atoms are 1.88 Å apart.", "point_group": "Cs", "atoms_Å": {"H#1": "0.000 0.000 0.000", "Ge#2": "1.054 1.055 0.466", "In#3": "-0.799 -0.798 -1.505", "Ge#4": "-0.571 2.359 1.706", "Ge#5": "2.359 -0.570 1.706"}, "largest_force_left_eV/Å": 0.01}, "electrons_in_r²SCAN": {"net_spin_μB": 0, "least_gap_within_one_spin_at_the_k_point_eV": 0.83, "energies_of_other_net_spins_above_it_unrelaxed_with_64_sites_and_one_k_point_eV": {"2 μB": 0.83}}, "top_of_the_host's_phonon_bands_in_r²SCAN": "297 cm⁻¹, from the force constants of a perfect cell of 216 sites.", "local_modes": [{"r²SCAN_wavenumber_cm⁻¹": 2071, "degeneracy": 1, "lies": "598% above the host's phonon bands", "motion": "It mainly stretches Ge#2–H#1.", "shares_of_its_kinetic_energy": {"H#1": 0.99}, "moves_for_a_longest_of_1": {"H#1": "-0.62 -0.62 -0.47"}, "changes_of_bonds_with_those_moves": {"H#1–Ge#2": 0.99, "H#1–In#3": -0.91}, "direction_of_H#1's_move": "7° from a ⟨111⟩ direction", "isotopes_in_r²SCAN": [{"change": "D in place of H at H#1", "wavenumber_cm⁻¹": 1470, "shift_cm⁻¹": -600.5, "ratio_of_H's_to_D's": 1.409}], "anharmonic_in_r²SCAN": {"fundamental_cm⁻¹": "not given, as the stretch pulls on the neighbours too hard for one coordinate to describe it, which makes its harmonic value rough too", "change_in_Ge#2–H#1_in_Å_and_energy_in_eV": ["-0.320 1.238", "-0.160 0.250", "0.000 0.000", "0.160 0.182", "0.320 0.688", "0.480 1.559"]}, "by_method_with_64_sites_and_one_k_point_cm⁻¹": {"r²SCAN": 2053, "HSE06": 2056, "PBEsol": 1844, "RPBE": 1856}, "methods'_range_as_%_of_their_mean": 10.9}, {"r²SCAN_wavenumber_cm⁻¹": 690, "degeneracy": 1, "lies": "133% above the host's phonon bands", "shares_of_its_kinetic_energy": {"H#1": 0.95, "Ge#2": 0.03}, "moves_for_a_longest_of_1": {"H#1": "-0.33 -0.33 0.89"}, "changes_of_bonds_with_those_moves": {"H#1–Ge#2": 0.2, "H#1–In#3": 0.44}, "direction_of_H#1's_move": "27° from a ⟨100⟩ direction", "isotopes_in_r²SCAN": [{"change": "D in place of H at H#1", "wavenumber_cm⁻¹": 502, "shift_cm⁻¹": -188.7, "ratio_of_H's_to_D's": 1.376}], "by_method_with_64_sites_and_one_k_point_cm⁻¹": {"r²SCAN": 698, "HSE06": 696, "PBEsol": 785, "RPBE": 813}, "methods'_range_as_%_of_their_mean": 15.6}, {"r²SCAN_wavenumber_cm⁻¹": 348, "degeneracy": 1, "lies": "17% above the host's phonon bands", "motion": "H#1 moves across its bonds to Ge#2 and In#3: a bend, or wag.", "shares_of_its_kinetic_energy": {"H#1": 0.75, "Ge#5": 0.08, "Ge#4": 0.08}, "moves_for_a_longest_of_1": {"H#1": "0.71 -0.71 0.00"}, "direction_of_H#1's_move": "0° from a ⟨110⟩ direction", "isotopes_in_r²SCAN": [{"change": "D in place of H at H#1", "no_value": "It then mixes with other modes, or no longer counts as local."}], "by_method_with_64_sites_and_one_k_point_cm⁻¹": {"r²SCAN": 368, "HSE06": 343, "PBEsol": 357, "RPBE": 379}, "methods'_range_as_%_of_their_mean": 10.0}], "light_atoms_in_r²SCAN": [{"atom": "H#1", "neighbours_Å": {"Ge#2": 1.563, "In#3": 1.881}, "angle_between_them_°": 144, "principal_axes": [{"axis": "-0.62 -0.62 -0.47", "force_constant_eV/Å²": 15.8, "own_wavenumber_cm⁻¹": 2063, "quartiles_cm⁻¹": [2070, 2070, 2070]}, {"axis": "-0.34 -0.33 0.88", "force_constant_eV/Å²": 1.68, "own_wavenumber_cm⁻¹": 672, "quartiles_cm⁻¹": [690, 690, 690]}, {"axis": "-0.71 0.71 0.00", "force_constant_eV/Å²": 0.38, "own_wavenumber_cm⁻¹": 322, "quartiles_cm⁻¹": [290, 350, 350]}], "harmonic_zero_point_energy_saved_by_D_meV": 55}], "bonds_by_method_with_64_sites_and_one_k_point_Å": {"H#1–Ge#2": {"r²SCAN": 1.567, "HSE06": 1.567, "PBEsol": 1.601, "RPBE": 1.595}}, "host_crystal": {"primitive_cell_Å": ["0.0000 2.8289 -2.8289", "-2.8285 -2.8288 0.0000", "0.0000 2.8289 2.8289"], "supercell_matrices": {"64 sites": [[2, 4, 2], [2, 0, 2], [2, 0, -2]]}}, "run_times": ["r²SCAN relaxation, force constants and local modes, in VASP, in the small cell, on a 2×2×2 k-mesh (65 atoms): 6,995 s on 32 vCPUs (AMD EPYC).", "r²SCAN relaxation and displacements, in VASP, in the small cell (65 atoms): 1,187 s on 16 vCPUs (AMD EPYC).", "HSE06 relaxation and displacements, in VASP, in the small cell (65 atoms): 3,569 s on 32 vCPUs (Intel Xeon).", "PBEsol relaxation and displacements, in VASP, in the small cell (65 atoms): 831 s on 16 vCPUs (Intel Xeon).", "RPBE relaxation and displacements, in VASP, in the small cell (65 atoms): 1,028 s on 16 vCPUs (AMD EPYC).", "r²SCAN single point at another spin, in VASP, in the small cell (65 atoms): 240 s on 32 vCPUs (Intel Xeon)."]}